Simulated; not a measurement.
{"formula": "AsS2", "space_group": "P2_1", "property": "point defect", "of": {"defect": "S vacancy", "site": ["S", "2a", 0.3957, 0.8154, 0.2457]}, "method": {"name": "r²SCAN+rVV10 supercell at one k-point, searched from several starting structures in PBEsol, corrected for its size, and set against HSE06's band edges", "program": "VASP 6.6.1, with our DFT code for the band edges and the permittivity, and pydefect 0.10.1 for the correction", "known_error": "Seven anion vacancies' levels were 0.6 eV from measured ones on average; formation energies were 0.5 eV off for Schottky and Frenkel pairs, nearly all in halides, and a like calculation of neutral oxygen vacancies was 0.8 eV off."}, "notes": ["The remaining notes are on the crystal's structure and ground state.", "The gap in r²SCAN+rVV10 is typically 20 to 30% too narrow, by our tests."], "caution": "Some of these results are doubtful; see the notes after them.", "structure": {"cell": {"a": 7.154, "b": 10.007, "c": 7.922, "beta": 106.16}, "sites": [["As", "2a", 0.0355, 0, 0.3759], ["As", "2a", 0.1107, 0.5092, 0.1562], ["As", "2a", 0.2676, 0.2839, 0.9375], ["As", "2a", 0.4055, 0.2906, 0.4684], ["S", "2a", 0.0509, 0.2848, 0.6594], ["S", "2a", 0.0532, 0.2877, 0.1117], ["S", "2a", 0.237, 0.9742, 0.6592], ["S", "2a", 0.2693, 0.0007, 0.2194], ["S", "2a", 0.3186, 0.5054, 0.9783], ["S", "2a", 0.3191, 0.5065, 0.4359], ["S", "2a", 0.3616, 0.7885, 0.6858], ["S", "2a", 0.3957, 0.8154, 0.2457]], "relaxed_in": "r²SCAN+rVV10", "starting_structure": "a calculated one from the Materials Project"}, "values": {"host_band_gap_eV": 2.06, "stable_charges": [0, -2], "further_charges_may_be_stable": true, "transition_levels": [{"charges": "0/-2", "above_valence_band_eV": 2.04, "below_conduction_band_eV": 0.02}], "formation_energy_with_fermi_level_at_valence_band_top_eV": {"0": 0.2, "-2": 4.27}, "formation_energy_with_fermi_level_in_mid_gap_eV": 0.2, "growth_for_these_energies": {"favours_the_defect": "most", "chemical_potentials_from_elements_at_0_K_eV": {"S": 0.0}, "in_equilibrium_with": ["the phases into which the crystal would decompose, in its place", "solid As₂S₃ from the Materials Project"]}}, "ground_state": {"method": "r²SCAN+rVV10", "program": "our DFT code", "energy_above_hull_meV_per_atom": 18, "magnetic_order": "none"}, "notes_on_the_results": {"notes": ["From another starting structure this defect rearranged the whole cell, so a lower form exists, its energies are upper limits, and its levels may be wrong.", "Charges from +2 to −2 were calculated, in a supercell of 72 atoms whose images lie 10.0 Å apart. There, at one mean-value k-point, away from Γ, VASP relaxed 16 defect structures with PBEsol, and then, with r²SCAN+rVV10, the best at each charge that the defect held. A relaxation stops, often at its first step in the second functional, once it is predicted to gain under 4 meV more in the first or 8 meV in the second, and that gain is counted. One that runs out of steps may have up to 50 meV left. The size correction (after Kumagai and Oba) uses a static permittivity of 7.4 to 13.7 by axis. Of three sites it is on the one that is lowest at a charge of 0, by 0.51 and 0.77 eV in PBEsol. Its other charges were started only there, and on another site its levels may differ. Of the eight sites that S has, only three were calculated.", "Aligned by the mean electrostatic potential, HSE06's valence-band top lies 0.31 eV below r²SCAN+rVV10's, and its conduction-band bottom 0.31 eV above r²SCAN+rVV10's, whose gap is 1.43 eV with the supercell's settings. Unless it is said below, a deep level stays put while those edges move, so its depth changes by that edge's shift.", "The level (0/−2) is where those two charges cross, but the charge −1 may be stable between them, since no state was found that holds its hole, but with a calculated band mass of 0.89 free-electron masses that would be bound too tightly for a hydrogen-like model. The charge of 0 may not be stable at all, since the state at a charge of −1 may lie lower.", "At a charge of 0, one S atom nearby moves 1.8 Å, into the empty site (so that the vacancy is then on that atom's site), and then has 2 As at 2.29 Å. At a charge of −2, one S atom nearby moves 1.8 Å, into the empty site (so that the vacancy is then on that atom's site), and then has 2 As at 2.29 Å.", "These energies put the crystal 18 meV per atom above its competing phases of other formulas, which is within the functional's error, so it is taken as level with them, which narrows the chemical potentials' range or fixes them.", "These further numbers aren't settled. With a calculated band mass of 0.89 free-electron masses, a hydrogen-like model would bind the hole at a charge of −1 by roughly 0.49 eV, though it doesn't hold for so tight an orbit.", "The level (0/−2) lies inside r²SCAN's own conduction band, and would leave the gap if it moved with that edge to HSE06's. The level (0/−2) lies so near the conduction-band bottom that the charge −2 may not be stable. At a charge of 0 and −2 the vacancy has moved from the site that is named to a neighbouring one, which may be of another kind. Only the nearest neighbours are listed, so longer bonds may be left out.", "The remark that a lower form exists rests on a run at a charge of −4, beyond the charges that were calculated here. So a further charge may be stable, but that doesn't show a lower form at any of these.", "The remaining notes are on the crystal's structure and ground state.", "Only estimates put some other structures of this formula higher, so one may still be lower. They rest partly on a stored DFT result in ABINIT's r²SCAN, shifted by a fit to the scale of our DFT code's r²SCAN+rVV10, and partly on a structure that a learned potential relaxed, and DFT didn't."]}, "run_times": {"this_property": ["Our DFT code, r²SCAN single point (24 atoms, 20 k-points): 17 s on 4 vCPUs (AMD EPYC).", "Our DFT code, r²SCAN single point (24 atoms, 72 k-points): 19 s on 16 vCPUs (AMD EPYC).", "Our DFT code, r²SCAN single point with band energies, 2 runs (24 atoms): 12 s (40 k-points, bands at 4 k-points) and 29 s (20 k-points, bands at 69 k-points) on 16 vCPUs (AMD EPYC).", "Our DFT code, r²SCAN single point with band energies (24 atoms, 20 k-points, bands at 5 k-points): 25 s on 4 vCPUs (AMD EPYC).", "Our DFT code, HSE06 single point (24 atoms, 36 k-points): 2.6 min on 32 vCPUs (AMD EPYC).", "Our DFT code, r²SCAN DFPT Γ-point phonons, permittivity and Born charges with their ground state (24 atoms, 40 k-points, 40-point k-mesh for the density and further k-points of its own for the field's response): 3.9 min on 16 vCPUs (AMD EPYC).", "pydefect, finite-size charge corrections, 12 runs: 2 to 3 s each on 4 vCPUs, summing to 28 s.", "Its runs, timed or not, include those on the perfect crystal, and any on an element, but not those behind its hull of competing phases."]}}